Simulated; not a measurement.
{"series": "Knocking Al, kicked with any ligands of its own, off hydroxylated α-Al₂O₃(0001), with 15.3 bridging OH per nm², along the normal, after a modification (21 in the cell, or 15.3 per nm²)", "what_changes": "the modifier, and with it the site", "about": "These values are gathered from the members' own records, and the series may have further members that aren't given here. A pair of members is compared in the methods that have both. The methods disagree on it if two put it in opposite orders, each by more than any stated margin, and it's otherwise too close to tell if one is within that margin. Signs are counted likewise. A percentage is null where the mean size is within the margin. Agreement between methods doesn't show that they're right.", "quantities": [{"quantity": "the least kick that takes it off, in eV", "methods_and_checks": ["Molecular dynamics in r²SCAN in VASP, on few k-points, with each threshold found to within 3%. Where surfaces are compared, each has one site, chosen for its few bonds to the host, and beside a foreign atom if any is. It needn't be the easiest site. A group's atoms all get the same velocity, and the threshold for a recoil of just one of them could be quite different. A sample was searched again in other functionals. Three thresholds in r²SCAN were checked against electron-beam damage. A threshold's largest part is the energy to free an atom, which was checked by 24 elements' cohesive energies, without zero-point or spin–orbit terms. In r²SCAN those are a mean of 0.36 eV (6%) off, and the differences between elements 0.51 eV (25%), of which 94% have the right sign. The three thresholds meet the marks that were set beforehand, and those differences miss theirs, of 20%. Neither check has a surface of this sort, so it's unchecked."], "members": [{"member": "OH replaced by Cl: Al₂Cl₅ from atom 94, with 2 bonds to Cl", "note": "Al₃Cl₉ leaves. After a weaker kick it comes back while moving fast sideways, and might then bounce off. Its own record lists doubts.", "r²SCAN": 3.31}, {"member": "OH replaced by F: Al from atom 45, with 6 bonds to F and O", "note": "AlF₃ leaves. Its own record lists doubts.", "r²SCAN": 6.23}]}, {"quantity": "the frozen removal energy, in eV", "methods_and_checks": ["In VASP, on few k-points. The energy to take the kicked atoms far away with every atom frozen, theirs and the slab's, as single points on the r²SCAN structure. The slab and the free atoms are each neutral, and each the lowest that a few starting spins led to. The other methods start from r²SCAN's electronic states, and only rVV10 has long-range dispersion. Nothing relaxes, so it's more than a desorption energy. It can't be measured."], "members": [{"member": "OH replaced by Cl: Al₂Cl₅ from atom 94, with 2 bonds to Cl", "note": "Its own record lists doubts.", "r²SCAN": 4.88, "r²SCAN+rVV10": 5.31, "PBEsol": 4.7, "RPBE": 3.87, "HSE06": 4.88}, {"member": "OH replaced by F: Al from atom 45, with 6 bonds to F and O", "note": "Its own record lists doubts.", "r²SCAN": 18.87, "r²SCAN+rVV10": 19.03, "PBEsol": 18.2, "RPBE": 16.5, "HSE06": 19.33}], "agreement": {"margin": 0.1, "all methods": {"on_each_member's_sign": {"agree": 2, "disagree": 0}, "on_each_pair's_order": {"agree": 1, "disagree": 0}}, "r²SCAN+rVV10 against r²SCAN": {"on_each_member's_sign": {"agree": 2, "disagree": 0}, "on_each_pair's_order": {"agree": 1, "disagree": 0}, "mean_difference": 0.295, "mean_absolute_difference_as_percent_of_the_mean_size": 2.5, "mean_absolute_difference_in_changes_between_members_as_percent_of_their_mean_size": 1.9}, "PBEsol against r²SCAN": {"on_each_member's_sign": {"agree": 2, "disagree": 0}, "on_each_pair's_order": {"agree": 1, "disagree": 0}, "mean_difference": -0.425, "mean_absolute_difference_as_percent_of_the_mean_size": 3.6, "mean_absolute_difference_in_changes_between_members_as_percent_of_their_mean_size": 3.5}, "RPBE against r²SCAN": {"on_each_member's_sign": {"agree": 2, "disagree": 0}, "on_each_pair's_order": {"agree": 1, "disagree": 0}, "mean_difference": -1.69, "mean_absolute_difference_as_percent_of_the_mean_size": 14.2, "mean_absolute_difference_in_changes_between_members_as_percent_of_their_mean_size": 9.7}, "HSE06 against r²SCAN": {"on_each_member's_sign": {"agree": 2, "disagree": 0}, "on_each_pair's_order": {"agree": 1, "disagree": 0}, "mean_difference": 0.23, "mean_absolute_difference_as_percent_of_the_mean_size": 1.9, "mean_absolute_difference_in_changes_between_members_as_percent_of_their_mean_size": 3.3}}}]}